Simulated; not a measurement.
{"formula": "Y3CoIn3Ge2", "space_group": "P-62m", "property": "magnetic moments under pressure", "method": {"name": "r²SCAN, from cells of slightly less and more volume with the shape and atoms relaxed, at 0 K", "program": "dft", "known_error": "In our tests of r²SCAN on three strongly magnetic metals, the net moment's fall with pressure was within 12% of the measured one in two of them, but three times too small in YFe₂, and in 29 crystals whose d ln m/d ln V was 1 or more, another meta-GGA found no magnetic order in half, and typically differed by a factor of two in the rest."}, "notes": ["The remaining notes are on the crystal's structure and ground state.", "r²SCAN puts the magnetic metals Cr, Fe and Co too low in energy beside many of their compounds, so one that has been made can seem unstable, most of all where that element is among its competing phases.", "r²SCAN can give a metal moments that are too large, or that the real one lacks, and can choose the wrong order."], "structure": {"cell": {"a": 7.269, "c": 4.234}, "sites": [["Y", "3f", 0.4002, 0, 0], ["Co", "1a", 0, 0, 0], ["In", "3g", 0.7602, 0, 0.5], ["Ge", "2d", "1/3", "2/3", 0.5]], "relaxed_in": "r²SCAN", "starting_structure": "a calculated one from the Alexandria database"}, "values": {"log_moment_slope_with_log_volume": 3.48, "hydrostatic_bulk_modulus_GPa": 80.7}, "ground_state": {"method": "r²SCAN", "program": "dft", "energy_above_hull_meV_per_atom": 28, "magnetic_order": "antiferromagnetic"}, "notes_on_the_results": {"notes": ["With 2% less and more volume (steps of 0.02 in ln V), and the shape and atoms relaxed, in the same magnetic order, the pressure changes by +1.69 and −1.54 GPa, which is a bulk modulus of 80.7 GPa. Each 1% of volume changes a by 0.35% and c by 0.30%.", "The integral of the spin density's size, which is 0.18 μB per atom, changes by −7.35% when squeezed and by +6.55% when stretched, so d ln m/d ln V is 3.48."]}, "run_times": {"this_property": ["r²SCAN relaxation in a fixed cell, 5 runs (18 atoms, 294 k-points, spin-polarised): from 29 s (1 step) to 47 s (3 steps) on 16 vCPUs (AMD EPYC), summing to 3.2 min."]}}